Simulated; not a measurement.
{"formula": "Mn2Ru", "space_group": "Cmcm", "property": "magnetic ground state among collinear orders", "method": {"name": "r²SCAN", "program": "dft", "known_error": "On metals of V to Ni other than oxides and halides in our tests, it told rightly whether a magnet has a net moment or is an antiferromagnet in 82 of 96, made strong magnets' net moments 14% too large on average, and gave moments to 13 of 22 that have no magnetic order. Its competing phases and elements may have used any of our builds. Put on one zero, their energies agreed within 0.13 meV per atom in nine of ten, but about one magnetic run in fifty ended in another state."}, "notes": ["The moments are spins alone, and a site's is that within a sphere whose radius is about 0.4 of its atom's shortest bond.", "A label such as Mn1 counts that element's sites, in the structure's order.", "The polarisation is averaged over about 0.1 eV.", "Moments that are too large can reverse the polarisation's sign, as they do in iron.", "In our tests r²SCAN made most magnetic metals' net moments too large, a few by over half. A weak moment can be several times too large, and even a large one may not be real.", "r²SCAN's large moments on Mn made several metals' volumes over 5% too large in our tests."], "caution": "Some of these results are doubtful; see the notes after them.", "values": {"magnetic_order": "ferrimagnetic", "kind_of_order_is_decided_in_this_method": true, "net_moment_μB_per_formula_unit": 0.09, "magnetisation_T": 0.026, "site_moments_μB": {"Mn1": 3.59, "Mn2": -3.57, "Ru": 0.1}, "spin_polarisation_at_fermi_level_percent": 14, "list_of_orders": [{"order": "the ground state's order (spins opposed in all of the Mn1–Mn2 pairs at 2.60 Å, none of the Mn2–Mn2 pairs at 2.66 Å and none of the Mn1–Mn1 pairs at 2.83 Å)", "energy_meV_per_magnetic_atom": -370}, {"order": "spins opposed in none of the Mn1–Mn2 pairs at 2.60 Å, all of the Mn2–Mn2 pairs at 2.66 Å and all of the Mn1–Mn1 pairs at 2.83 Å", "energy_meV_per_magnetic_atom": -274}, {"order": "spins opposed in all of the Mn1–Mn2 pairs at 2.60 Å, none of the Mn2–Mn2 pairs at 2.66 Å and all of the Mn1–Mn1 pairs at 2.83 Å", "energy_meV_per_magnetic_atom": -270}, {"order": "parallel spins", "energy_meV_per_magnetic_atom": 0}]}, "structure": {"cell": {"a": 3.272, "b": 12.032, "c": 4.19}, "sites": [["Mn", "4c", 0, 0.0791, 0.25], ["Mn", "4c", 0, 0.7466, 0.25], ["Ru", "4c", 0, 0.409, 0.25]], "relaxed_in": "r²SCAN", "starting_structure": "a calculated one from the Alexandria database"}, "ground_state": {"method": "r²SCAN", "program": "dft", "energy_above_hull_meV_per_atom": 15}, "notes_on_the_results": {"notes": ["By their coarse meshes of k-points, the list's energies can be several meV off.", "The crystal's relaxation moved far from the starting structure.", "Its opposed Mn moments are equal, as in an antiferromagnet, and it counts as ferrimagnetic only because no symmetry relates their sites. Spins are opposed in all of the Mn1–Mn2 pairs at 2.60 Å and in none of the Mn2–Mn2 pairs at 2.66 Å.", "This is the lowest state found from 34 collinear starts. The list's distances and energies, per Mn, are from rougher runs with fewer k-points, on one structure close to the final one. With the two compared states relaxed and with the full k-points, this state lies 241 meV per Mn below parallel spins. The list leaves out further states, from −268 up."]}}